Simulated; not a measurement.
{"reaction": "[Ni(C₂H₈N₂)(H₂O)₄]²⁺ + C₂H₈N₂ ⇌ [Ni(C₂H₈N₂)₂(H₂O)₂]²⁺ + 2 H₂O", "what": "Binding of C₂H₈N₂, to give Ni(II) with 2 × ethylenediamine, at a net charge of +2", "ligand": {"name": "ethylenediamine", "as_a_neutral_molecule": "C₂H₈N₂", "SMILES_without_its_movable_protons,_and_with_its_donors_numbered": "[NH2:1]CC[NH2:2]"}, "about": "An equilibrium in water at 25 °C and infinite dilution, of the sort that decides what wet etches, cleans and polishes dissolve and keep in solution. A complex here has one central atom, and is given in its lowest form found, with whatever number of bound waters that has. Ions and ligands are crossed to fill series, so many of these species would really precipitate, polymerise or react further, or form too slowly to be seen, and none of that is considered.", "series": ["Binding of C₂H₈N₂, to give M(II) with 2 × ethylenediamine, at a net charge of +2", "Binding of L, with a charge of 0, to give Ni(II) with 2 × L, at a net charge of +2", "Binding of C₂H₈N₂, to give Ni(II) with n × ethylenediamine, at a net charge of +2"], "method": {"solvent": "There are two models of the water, both inside a continuum. The fuller one gives each solute 12 explicit outer waters, beyond any that are bound to its centre. The other has no outer waters. The continuum has no hydrogen bonds, and hydrates small or highly charged ions too weakly, so without outer waters a reaction that neutralises charge is often too favourable by many powers of ten.", "structures": "The learned potential OrbMol-v2, with a cheap continuum and corrections from DFT, searched the number of bound waters, the donors, the protons' places, the shape and the conformation. The lowest forms were then relaxed in B3LYP-D4 by PySCF, in C-PCM water with SMD's radii, with def2-SVP on H to F, def2-TZVP on heavier atoms (less the main groups' f functions), and diffuse functions on N, chalcogens and halogens. They were ranked by their free energy in ωB97M-V, the main method, less 8 kJ/mol for each bound water, which is our estimate of its gain from outer waters. The lowest was given outer waters, as were any close second and any likely form with one or two more bound waters, which may last only among outer ones. The lowest of those was then taken, by that method and the potential's vibrations, or by DFT's own where those were in doubt. It's used in every method. The model with no outer waters uses the form from which that cluster was begun, which needn't be its own lowest. Except under its clusters, a species is described below as it is with no outer waters.", "outer_waters": "The learned potential searched about 250 arrangements of the outer waters on that form, and B3LYP-D4 relaxed the whole of the likeliest cluster in which the solute keeps its protons and ligands. Its vibrations are from one-sided differences of DFT's forces, less the potential's estimate of their anharmonic error. A solute X has the chemical potential of X(H₂O)₁₂, less that of (H₂O)₁₂ at a twelfth of the liquid's concentration. One minimum so stands for the liquid's many arrangements. Bound waters may come off as it relaxes, which leaves more than 12 outer ones, and those further ones are subtracted at water's own chemical potential. The solute's conformation isn't searched again among the waters, so it may keep an inner hydrogen bond that they would really open. A free ligand, or an ion with only water's ligands, usually has the mean of two or three independent searches. Any CCSD(T) value with outer waters is ωB97M-V's, plus what CCSD(T) changes in the reaction without them, in which each proton is for this counted as H₃O⁺ less H₂O. There is none if a species has another form among the waters.", "free_energies": "All methods share the terms for nuclear motion: a rigid rotor with B3LYP-D4's unscaled harmonic vibrations, from differences of its forces, with Grimme's free-rotor entropy for modes under about 100 cm⁻¹. Small imaginary wavenumbers, which waters' nearly free turns often give, count as real. The terms include the spin's multiplicity and the symmetry number, which for a complex and its clusters is that of its donors on the nearest ideal polyhedron, halved if it's chiral and its ligand isn't. A linear complex has the whole molecule's, if that is larger. Other forms, conformers and orbital degeneracy aren't counted. Solutes are at 1 mol/L, and water is the pure liquid.", "energies": "Final energies are single points by PySCF, in the def2-TZVPD basis with density fitting, in SMD's continuum of water at 25 °C, with SMD18's radii for Br and I and at least 2 Å for each metal. Elements past Kr have def2's scalar-relativistic core potentials, and there is no other relativity, no spin–orbit coupling and no counterpoise correction. The second continuum is C-PCM, with 1.2 times the van der Waals radii (1.32 Å for H, and at least 2.4 Å for metals) and no surface tensions. The values in a vacuum are on the same structures. There most ions with two or more negative charges don't bind their last electrons, which only the basis holds in. Open shells are unrestricted. Several fillings of the centre's open shell were tried where its levels lie close. ", "water": "With outer waters, a water molecule's chemical potential is the step from (H₂O)₁₂ to (H₂O)₁₃, by the means of about 16 searches of each. Without them, it's that of one molecule in the continuum, at 55.34 mol/L.", "properties": "Charges, spins and Wiberg's bond orders are of ωB97M-V's orbitals in SMD, in intrinsic atomic orbitals that are built on the free atoms' Hartree–Fock orbitals. The frontier levels are that calculation's too, where the lowest empty one is often a diffuse state, and the dipole is about the centre of mass.", "tests": "Of 464 species that were searched again with twice the starts, 13 came out over 14 kJ/mol lower with outer waters, which is 2.5 powers of ten in a constant, and 13 as much higher. The largest fall was 25 kJ/mol. Of 925 searches of outer waters on ions that had several, 1 ended over 25 kJ/mol above their middle one, or the lower of two. Such a stray is left out, but wouldn't be noticed in a complex with a ligand, which nearly always has only one. In 189 reactions with no outer waters, ωB97M-V/def2-QZVPPD was 2.9 kJ/mol from the main method on average (4.2% of their free energies' mean size). In 189 reactions with no outer waters, ωB97M-V by Psi4 was 0.9 kJ/mol from the main method on average (1.3% of their free energies' mean size).", "runs": "The runs below include those on rival forms, whose warnings needn't apply to the forms that are used."}, "doubts": ["Some of these results are doubtful; see the notes after them."], "results": [{"model": "with 12 outer waters", "equation": "[Ni(C₂H₈N₂)(H₂O)₄]²⁺ + C₂H₈N₂ ⇌ [Ni(C₂H₈N₂)₂(H₂O)₂]²⁺ + 2 H₂O", "known_error": "Against 553 binding constants that were measured, or follow from measured constants, ωB97M-V's values with 12 outer waters were 2.5 powers of ten off on average (50% of their mean size), with a mean error of +1.8. The other methods' average misses were: PBE0-D3(BJ) 3.3, r²SCAN-D4 2.9, CCSD(T) 2.5 (on 131). Between like-charged cases that differ only in the ion or the ligand, the 2741 changes were off by 67% of their measured mean size, and 92% of the 1754 of a power of ten or more had the right sign. Within one oxidation state, the 2708 changes were off by 67% of their measured mean size, and 92% of the 1736 of a power of ten or more had the right sign. The check of ωB97M-V, whose marks were 2 powers of ten, 50% and 85%, was missed. For the 172 with a ligand that we class, like this one, as binding by two donors, the mean error was +2.3, with a standard deviation of 1.8. For the 78 with this case's charges, the mean error was +2.4, with a standard deviation of 1.8. For the 43 with this ion, the mean error was +3.4, with a standard deviation of 2.5. For the 21 with this ligand, the mean error was +2.8, with a standard deviation of 1.6.", "scatter": "Independent searches of one solute's outer waters scatter by about 6 kJ/mol, which here is a standard deviation of about 1.5 in the value.", "log₁₀ K of binding": {"ωB97M-V": 9.7, "PBE0-D3(BJ)": 10.3, "r²SCAN-D4": 9.6}, "agreement": "The 3 methods agree in sign, and span 0.7, or 7% of ωB97M-V's value. They share the structures and the model of the water, whose errors aren't in that spread."}, {"model": "with no outer waters", "equation": "[Ni(C₂H₈N₂)(H₂O)₄]²⁺ + C₂H₈N₂ ⇌ [Ni(C₂H₈N₂)₂(H₂O)₂]²⁺ + 2 H₂O", "known_error": "Against 553 binding constants that were measured, or follow from measured constants, ωB97M-V's values with no outer waters were 9.3 powers of ten off on average (185% of their mean size), with a mean error of +9.3. The other methods' average misses were: PBE0-D3(BJ) 10.0, r²SCAN-D4 10.1, LC-ωPBE-D3(BJ) 10.4, CCSD(T) 9.1 (on 188). Between like-charged cases that differ only in the ion or the ligand, the 2741 changes were off by 121% of their measured mean size, and 93% of the 1754 of a power of ten or more had the right sign. Within one oxidation state, the 2708 changes were off by 120% of their measured mean size, and 93% of the 1736 of a power of ten or more had the right sign. The check of ωB97M-V, whose marks were 2 powers of ten, 50% and 85%, was missed. For the 172 with a ligand that we class, like this one, as binding by two donors, the mean error was +9.8, with a standard deviation of 4.6. For the 78 with this case's charges, the mean error was +4.3, with a standard deviation of 3.5. For the 43 with this ion, the mean error was +9.3, with a standard deviation of 5.4. For the 21 with this ligand, the mean error was +5.5, with a standard deviation of 1.2.", "log₁₀ K of binding": {"ωB97M-V": 11.8, "PBE0-D3(BJ)": 12.6, "r²SCAN-D4": 12.2, "LC-ωPBE-D3(BJ)": 14.2}, "agreement": "The 4 methods agree in sign, and span 2.4, or 20% of ωB97M-V's value. They share the structures and the model of the water, whose errors aren't in that spread.", "in_another_continuum": {"ωB97M-V in C-PCM": 14.2}}], "free_energy's_parts_kJ_per_mol": {"ωB97M-V energy in a vacuum": -100.2, "ωB97M-V SMD solvation": 37.4, "B3LYP-D4 nuclear motion, with spin and symmetry": -4.7, "total with no outer waters": -67.5, "ωB97M-V change to the model with outer waters": 11.9, "total with 12 outer waters": -55.6}, "species": [{"species": "[Ni(C₂H₈N₂)(H₂O)₄]²⁺", "spin": "triplet", "spins_tried": ["triplet", "singlet"], "ωB97M-V_⟨S²⟩": 2.003, "coordination_number": 6, "shape": "octahedral", "opposite_each_other": ["H₂O and H₂O", "H₂O and amine N of C₂H₈N₂", "H₂O and amine N of C₂H₈N₂"], "bonds_to_the_centre": [{"donor": "amine N of C₂H₈N₂", "B3LYP-D4_lengths_Å": [2.083, 2.084], "ωB97M-V_bond_orders": [0.24, 0.24]}, {"donor": "H₂O", "B3LYP-D4_lengths_Å": [2.123, 2.125, 2.129, 2.129], "ωB97M-V_bond_orders": [0.15, 0.15, 0.15, 0.15]}], "ωB97M-V_charges_e": {"Ni": 1.35, "C₂H₈N₂": 0.29, "H₂O, on average": 0.09}, "ωB97M-V_spin_on_the_centre": 1.74, "most_positive_proton": {"on": "O", "ωB97M-V_charge_e": 0.432, "B3LYP-D4_bond_length_Å": 0.971}, "ωB97M-V_levels_eV": {"highest filled": -9.76, "lowest empty": 0.498}, "ωB97M-V_dipole_D": 2.48, "ωB97M-V_SMD_solvation_energy_kJ_per_mol": -851.0, "B3LYP-D4_zero_point_energy_kJ_per_mol": 562.5, "symmetry_number": 2, "searched": {"relaxations by the learned potential": 1056, "constitutions ranked by DFT": 57, "forms that DFT began to relax": 20}, "its_clusters_with_outer_waters": [{"hydrogen_bonds_given_to_the_outer_waters": 9, "hydrogen_bonds_taken_from_them": 3, "ωB97M-V_charge_on_them_e": 0.4, "B3LYP-D4_bonds_to_the_centre_Å": {"amine N of C₂H₈N₂": [2.09, 2.092], "H₂O": [2.118, 2.135, 2.143, 2.148]}, "ωB97M-V_chemical_potential_less_that_with_no_outer_waters_kJ_per_mol": -13.7}]}, {"species": "C₂H₈N₂", "spin": "singlet", "most_positive_proton": {"on": "N", "ωB97M-V_charge_e": 0.289, "B3LYP-D4_bond_length_Å": 1.022}, "ωB97M-V_most_negative_donor's_charge_e": -0.72, "ωB97M-V_levels_eV": {"highest filled": -8.885, "lowest empty": 1.43}, "ωB97M-V_dipole_D": 0.48, "ωB97M-V_SMD_solvation_energy_kJ_per_mol": -39.3, "B3LYP-D4_zero_point_energy_kJ_per_mol": 288.7, "symmetry_number": 2, "searched": {"relaxations by the learned potential": 132, "constitutions ranked by DFT": 1, "forms that DFT began to relax": 5}, "its_clusters_with_outer_waters": [{"hydrogen_bonds_given_to_the_outer_waters": 0, "hydrogen_bonds_taken_from_them": 2, "ωB97M-V_charge_on_them_e": -0.24, "ωB97M-V_chemical_potential_less_that_with_no_outer_waters_kJ_per_mol": 13.5}, {"hydrogen_bonds_given_to_the_outer_waters": 1, "hydrogen_bonds_taken_from_them": 2, "ωB97M-V_charge_on_them_e": -0.2, "ωB97M-V_chemical_potential_less_that_with_no_outer_waters_kJ_per_mol": 15.6}, {"hydrogen_bonds_given_to_the_outer_waters": 1, "hydrogen_bonds_taken_from_them": 2, "ωB97M-V_charge_on_them_e": -0.24, "ωB97M-V_chemical_potential_less_that_with_no_outer_waters_kJ_per_mol": 13.2}]}, {"species": "[Ni(C₂H₈N₂)₂(H₂O)₂]²⁺", "spin": "triplet", "spins_tried": ["triplet", "singlet"], "ωB97M-V_⟨S²⟩": 2.004, "coordination_number": 6, "shape": "octahedral", "opposite_each_other": ["H₂O and amine N of C₂H₈N₂", "H₂O and amine N of C₂H₈N₂", "amine N of C₂H₈N₂ and amine N of C₂H₈N₂"], "bonds_to_the_centre": [{"donor": "amine N of C₂H₈N₂", "B3LYP-D4_lengths_Å": [2.107, 2.109, 2.112, 2.113], "ωB97M-V_bond_orders": [0.21, 0.22, 0.21, 0.22]}, {"donor": "H₂O", "B3LYP-D4_lengths_Å": [2.183, 2.185], "ωB97M-V_bond_orders": [0.13, 0.13]}], "ωB97M-V_charges_e": {"Ni": 1.31, "C₂H₈N₂, on average": 0.27, "H₂O, on average": 0.08}, "ωB97M-V_spin_on_the_centre": 1.71, "most_positive_proton": {"on": "O", "ωB97M-V_charge_e": 0.429, "B3LYP-D4_bond_length_Å": 0.971}, "ωB97M-V_levels_eV": {"highest filled": -9.133, "lowest empty": 0.65}, "ωB97M-V_dipole_D": 3.81, "ωB97M-V_SMD_solvation_energy_kJ_per_mol": -791.3, "B3LYP-D4_zero_point_energy_kJ_per_mol": 733.2, "symmetry_number": 1.0, "searched": {"relaxations by the learned potential": 528, "constitutions ranked by DFT": 29, "forms that DFT began to relax": 17}, "other_forms": [{"form": "[Ni(C₂H₈N₂)₂]²⁺", "spin": "singlet", "shape": "square planar", "donors": {"amine N of C₂H₈N₂": 4}, "free_energy_above_it_with_no_outer_waters_kJ_per_mol": {"ωB97M-V": 38.7, "PBE0-D3(BJ)": 31.1, "r²SCAN-D4": 22.8, "LC-ωPBE-D3(BJ)": 5.0}}], "B3LYP-D4_harmonic_wavenumbers_cm⁻¹": "35i 72 84 92 104 110 126 144 152 180 190 228 232 256 280 293 300 314 340 404 419 430 434 490 499 536 542 568 580 632 646 874 877 887 887 966 968 1011 1013 1022 1028 1070 1072 1093 1094 1123 1126 1271 1271 1299 1300 1333 1334 1384 1385 1419 1419 1458 1459 1465 1466 1586 1588 1589 1590 1593 1594 3048 3049 3053 3054 3099 3101 3112 3114 3483 3483 3483 3485 3554 3555 3557 3557 3753 3755 3828 3831", "B3LYP-D4_atoms_Å": "Ni 0.000 0.000 0.000; N 1.522 -1.051 1.019; C 1.440 -2.472 0.619; C -0.024 -2.874 0.504; N -0.708 -1.943 -0.416; H 1.369 -0.961 2.027; H 2.459 -0.682 0.842; H 1.962 -3.133 1.330; H 1.933 -2.578 -0.360; H -0.511 -2.796 1.489; H -0.106 -3.922 0.171; H -1.722 -2.031 -0.332; H -0.478 -2.171 -1.386; N -1.570 0.982 -1.005; C -2.750 0.958 -0.116; C -2.303 1.233 1.313; N -1.247 0.268 1.685; H -1.793 0.561 -1.909; H -1.296 1.949 -1.198; H -3.515 1.689 -0.423; H -3.200 -0.045 -0.179; H -3.165 1.185 1.997; H -1.877 2.245 1.382; H -1.664 -0.629 1.944; H -0.739 0.592 2.511; O 1.188 -0.031 -1.831; O 0.937 1.930 0.413; H 1.791 2.009 -0.041; H 2.141 -0.156 -1.693; H 1.120 0.790 -2.344; H 1.144 2.065 1.352", "its_clusters_with_outer_waters": [{"hydrogen_bonds_given_to_the_outer_waters": 4, "hydrogen_bonds_taken_from_them": 2, "ωB97M-V_charge_on_them_e": 0.2, "B3LYP-D4_bonds_to_the_centre_Å": {"amine N of C₂H₈N₂": [2.109, 2.115, 2.119, 2.124], "H₂O": [2.154, 2.155]}, "ωB97M-V_chemical_potential_less_that_with_no_outer_waters_kJ_per_mol": -5.8}], "the_first_cluster's_B3LYP-D4_atoms_Å": "Ni 0.000 0.000 0.000; N 1.216 -1.531 0.807; C 0.932 -2.772 0.060; C -0.564 -2.867 -0.209; N -1.009 -1.639 -0.897; H 1.010 -1.659 1.800; H 2.206 -1.294 0.743; H 1.279 -3.669 0.599; H 1.478 -2.725 -0.895; H -1.109 -2.937 0.745; H -0.789 -3.776 -0.791; H -2.026 -1.555 -0.864; H -0.755 -1.675 -1.887; N -1.307 1.427 -0.841; C -2.544 1.430 -0.036; C -2.188 1.302 1.440; N -1.341 0.108 1.638; H -1.518 1.238 -1.822; H -0.865 2.347 -0.817; H -3.143 2.340 -0.202; H -3.154 0.568 -0.346; H -3.107 1.263 2.048; H -1.613 2.182 1.761; H -1.920 -0.735 1.666; H -0.861 0.153 2.538; O 1.346 0.150 -1.675; O 1.166 1.564 0.916; H 1.923 1.842 0.350; H 2.263 -0.043 -1.360; H 1.370 1.098 -1.971; H 1.593 1.283 1.774; O 0.804 1.677 -5.108; H 0.594 0.759 -4.807; H -0.018 2.011 -5.496; O 2.997 4.690 1.234; H 3.266 4.284 2.087; H 2.016 4.639 1.244; O 3.659 3.380 3.660; H 4.614 3.309 3.817; H 3.316 3.843 4.441; O 1.430 2.691 -2.623; H 1.198 2.458 -3.553; H 0.762 3.348 -2.313; O 2.448 0.874 3.159; H 2.879 1.722 3.404; H 3.181 0.310 2.814; O 3.310 2.619 -0.548; H 3.277 3.424 0.027; H 2.787 2.813 -1.353; O 0.338 -0.825 -4.005; H 0.877 -1.536 -4.383; H 0.776 -0.591 -3.150; O 3.861 -0.063 -0.577; H 4.574 -0.295 -1.217; H 3.842 0.920 -0.531; O 5.864 -0.756 -2.348; H 6.013 -1.715 -2.363; H 5.646 -0.532 -3.267; O 4.430 -0.695 2.035; H 4.316 -0.484 1.075; H 5.324 -0.396 2.258; O 0.252 4.121 1.060; H -0.417 4.273 1.743; H 0.458 3.152 1.090; O -0.233 4.628 -1.586; H -1.183 4.571 -1.766; H -0.145 4.506 -0.609"}], "notes_on_the_results": {"doubts": ["C₂H₈N₂: In a cluster with outer waters: It has an imaginary wavenumber of 102i cm⁻¹, which was counted as real, so it may not be a minimum."]}, "run_times": ["a search by a learned potential (OrbMol-v2, with a cheap continuum), with single points by B3LYP-D4 in C-PCM water in PySCF, 4 runs (3 to 28 atoms): 18 to 442 s each on 8 vCPUs (AMD EPYC, Intel Xeon).", "relaxation of the likeliest forms by B3LYP-D4 in C-PCM water, in PySCF, 2 runs (28 to 34 atoms): 713 to 1,404 s each on 16 vCPUs (AMD EPYC, Intel Xeon).", "a search by a learned potential (OrbMol-v2, with a cheap continuum), with single points and forces by B3LYP-D4 in C-PCM water in PySCF, 4 runs (25 to 28 atoms): 430 to 620 s each on 8 vCPUs (AMD EPYC, Intel Xeon).", "relaxation of the likeliest forms by B3LYP-D4 in C-PCM water, in PySCF, 3 runs (22 to 31 atoms): 401 to 1,093 s each on 8 vCPUs (AMD EPYC, Intel Xeon).", "relaxation of the likeliest forms by B3LYP-D4 in C-PCM water, in PySCF, 2 runs (3 to 12 atoms): 17 to 76 s each on 4 vCPUs (AMD EPYC).", "vibrations by B3LYP-D4 in C-PCM water, in PySCF, 2 runs (3 to 12 atoms): 5 to 132 s each on 4 vCPUs (AMD EPYC).", "def2-TZVPD single points in PySCF, in four functionals in SMD water, and in ωB97M-V also in C-PCM and a vacuum, 19 runs (3 to 31 atoms): 11 to 1,941 s each on 4 vCPUs (AMD EPYC, Intel Xeon).", "vibrations by B3LYP-D4 in C-PCM water, in PySCF, 3 runs (25 to 31 atoms): 562 to 1,599 s each on 16 vCPUs (AMD EPYC, Intel Xeon).", "a search of outer waters by a learned potential (OrbMol-v2, with a cheap continuum), 5 runs (48 to 67 atoms): 456 to 1,623 s each on 32 vCPUs (AMD EPYC, Intel Xeon).", "relaxation with outer waters by B3LYP-D4 in C-PCM water, in PySCF, 2 runs (61 to 67 atoms): 1,212 to 2,243 s each on 32 vCPUs (Intel Xeon).", "vibrations with outer waters by B3LYP-D4 in C-PCM water, in PySCF, 12 runs (48 to 67 atoms): 1,394 to 3,633 s each on 32 vCPUs (AMD EPYC, Intel Xeon).", "def2-TZVPD single points in PySCF, in three functionals in SMD water, 2 runs (61 to 67 atoms): 1,294 to 1,705 s each on 32 vCPUs (AMD EPYC).", "relaxation with outer waters by B3LYP-D4 in C-PCM water, in PySCF, 3 runs (48 atoms): 734 to 1,024 s each on 16 vCPUs (AMD EPYC).", "def2-TZVPD single points in PySCF, in three functionals in SMD water, 3 runs (48 atoms): 549 to 678 s each on 16 vCPUs (AMD EPYC).", "a search by a learned potential (OrbMol-v2, with a cheap continuum), with single points and forces by B3LYP-D4 in C-PCM water in PySCF, 2 runs (37 atoms): 771 to 1,213 s each on 16 vCPUs (AMD EPYC).", "def2-TZVPD single points in PySCF, in four functionals in SMD water, and in ωB97M-V also in C-PCM and a vacuum (34 atoms): 1,388 s on 8 vCPUs (AMD EPYC)."]}